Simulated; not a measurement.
{"formula": "Ti2Ni2GaBi", "space_group": "I-42d", "property": "relaxed structure and formation energy", "method": {"name": "r²SCAN", "program": "dft", "known_error": "On alloys and other crystals with few anions or none in our tests, it missed measured formation enthalpies by 0.05 eV per atom and volumes by 1.5% on average. Its competing phases and elements may have used one too. Put on one zero, their energies agreed within 0.13 meV per atom in nine of ten, but about one magnetic run in fifty ended in another state."}, "notes": ["A learned potential took the relaxation's first steps, and DFT finished it. No distortion of lower symmetry was looked for, except any that an order of spins or orbitals brings, so the crystal may be unstable against one.", "The values with spin–orbit coupling rest on a further run, with no atom moved. All the others leave it out. In our tests on four compounds of Pb, formation energies lay 0.12 eV per atom below measured enthalpies on average without the coupling, and 0.03 below with it.", "The hull is built from a list of measured and predicted phases of these elements, in the same method. Most of those were relaxed by a learned potential and then loosely by DFT, which in a few left the potential's cell as it was.", "In our tests the cohesive energies of 22 transition metals missed by 0.4 eV per atom on average, and a compound carries its elements' errors in proportion.", "Without spin–orbit coupling, which lowers free atoms of Tl, Pb, Bi and Po, the cohesive energy is too high.", "Our list of phases has no other structure of this formula, so none was compared.", "Without spin–orbit coupling, the gap in r²SCAN of a compound of Pb, Bi or Po can be far wider than the real one, as it is in PbTe and Bi₂Te₃."], "caution": "Some of these results are doubtful; see the notes after them.", "structure": {"cell": {"a": 5.861, "c": 11.673}, "sites": [["Ti", "8c", 0, 0, 0.24], ["Ni", "8d", 0.2344, 0.25, 0.125], ["Ga", "4a", 0, 0, 0], ["Bi", "4b", 0, 0, 0.5]], "relaxed_in": "r²SCAN", "before_relaxation": {"source": "a calculated one from the Open Quantum Materials Database", "space_group": "I-42d", "cell": {"a": 5.896, "c": 11.76}, "sites": [["Ti", "8c", 0, 0, 0.2404], ["Ni", "8d", 0.2335, 0.25, 0.125], ["Ga", "4a", 0, 0, 0], ["Bi", "4b", 0, 0, 0.5]]}}, "values": {"formation_energy_eV_per_atom": -0.465, "energy_above_hull_meV_per_atom": 0, "cohesive_energy_eV_per_atom": 4.43, "band_gap_eV": 0.54, "gap_is_direct": true, "least_direct_gap_eV": 0.54, "density_g_per_cm3": 8.15, "volume_Å3_per_atom": 16.7, "magnetic_order": "none", "formation_energy_with_spin_orbit_eV_per_atom": -0.443, "band_gap_with_spin_orbit_eV": 0.53, "least_direct_gap_with_spin_orbit_eV": 0.53, "dimensions_of_bonding": 3, "is_polar": false, "nearest_neighbours_Å": {"Ti–Ni": 2.42, "Ni–Ga": 2.48, "Ni–Bi": 2.59}, "neighbours": {"Ti": "4 Ni (2 at 2.42 and 2 at 2.66 Å), 3 Ga (1 at 2.80 and 2 at 2.93 Å) and 3 Bi (2 at 2.93 and 1 at 3.04 Å)", "Ni": "4 Ti (2 at 2.42 and 2 at 2.66 Å), 2 Ga at 2.48 Å and 2 Bi at 2.59 Å", "Ga": "4 Ni at 2.48 Å and 6 Ti (2 at 2.80 and 4 at 2.93 Å)", "Bi": "4 Ni at 2.59 Å and 6 Ti (4 at 2.93 and 2 at 3.04 Å)"}, "shortest_distances_of_other_pairs_Å": {"Ti–Ti": 3.97}, "lowest_mixture_of_other_formulas": [{"formula": "Ni2TiGa", "space_group": "Fm-3m", "share_of_atoms": 0.633, "formation_energy_eV_per_atom": -0.555, "structure_is_from": "the Materials Project"}, {"formula": "Ti8Bi9", "space_group": "P4/nmm", "share_of_atoms": 0.283, "formation_energy_eV_per_atom": -0.227, "structure_is_from": "the Materials Project"}, {"formula": "Ti4NiBi2", "space_group": "I4/mcm", "share_of_atoms": 0.058, "formation_energy_eV_per_atom": -0.341, "structure_is_from": "the Materials Project"}, {"formula": "TiNiGa", "space_group": "P-62m", "share_of_atoms": 0.025, "formation_energy_eV_per_atom": -0.58, "structure_is_from": "the Materials Project"}], "energy_above_that_mixture_meV_per_atom": -14}, "notes_on_the_results": {"notes": ["With a gap as narrow as this crystal's, r²SCAN can put the wrong valley lowest, as it does in Ge.", "The formation energy is relative to ω-Ti (lower in r²SCAN than its usual form), ferromagnetic fcc Ni, α-Ga and rhombohedral Bi.", "No moments survive from a start with parallel spins.", "The band gap is direct, at Γ.", "Spin–orbit coupling changes the gap little, and narrows the direct gaps little on average, so the bands are taken not to be inverted by it."]}, "run_times": {"relaxation_and_ground_state": ["The learned potential PET-OMat, first guess at the structure, which DFT may not use (12 atoms): 8 s on 4 vCPUs (Intel Xeon).", "r²SCAN single point, 4 runs (12 atoms): from 12 s (75 k-points) to 27 s (256 k-points) on 4 vCPUs (AMD EPYC), summing to 80 s.", "r²SCAN relaxation (12 atoms, 5×5×5 k-mesh, 5 steps): 26 s on 4 vCPUs (AMD EPYC).", "r²SCAN single point with band energies, 2 runs (12 atoms, 147 k-points): 14 s (bands at 4 k-points) and 37 s (bands at 70 k-points) on 4 vCPUs (AMD EPYC).", "r²SCAN+SOC single point with band energies, 2 runs (12 atoms, 75 k-points): 18 s (bands at 9 k-points) and 28 s (with a search for the band edges over many further k-points) on 16 vCPUs (AMD EPYC).", "Together these used 23 vCPU-minutes."]}}